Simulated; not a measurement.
{"formula": "La2(SeO3)3", "space_group": "Pnma", "property": "point defect", "of": {"defect": "N on O's site", "site": ["O", "8d", 0.0745, 0.0403, 0.8508]}, "method": {"name": "HSE06 supercell at one k-point, with the atoms held where r²SCAN left them after a search in PBEsol, and corrected for its size", "program": "VASP 6.6.1, with our DFT code for the band gap and the permittivities, and pydefect 0.10.1 for the correction"}, "notes": ["VASP then ran HSE06 on six of the defect's structures and on the perfect cell, with the atoms held. Those are the states that were stable in r²SCAN or might become so, and the hybrid hasn't tested any other charge. The valence-band top is the perfect cell's highest level, moved by r²SCAN's step from its k-point to the true top, and the gap of 5.1 eV is HSE06's by our DFT code.", "Only the nearest neighbours are listed, so longer bonds may be left out.", "The remaining notes are on the crystal's structure and ground state.", "The gap in r²SCAN is typically 20 to 30% too narrow, by our tests."], "caution": "Some of these results are doubtful; see the notes after them.", "structure": {"cell": {"a": 8.476, "b": 14.327, "c": 7.1}, "sites": [["La", "8d", 0.1987, 0.0639, 0.1813], ["Se", "4c", 0.4572, 0.25, 0.408], ["Se", "8d", 0.0478, 0.1245, 0.68], ["O", "4c", 0.1565, 0.25, 0.0682], ["O", "8d", 0.0572, 0.6557, 0.7618], ["O", "8d", 0.0745, 0.0403, 0.8508], ["O", "8d", 0.1149, 0.575, 0.413], ["O", "8d", 0.2004, 0.0974, 0.534]], "relaxed_in": "r²SCAN", "starting_structure": "a measured one from the Crystallography Open Database"}, "values": {"host_band_gap_eV": 5.05, "stable_charges": [3, 2, 1, -1], "transition_levels": [{"charges": "+3/+2", "above_valence_band_eV": 0.49, "below_conduction_band_eV": 4.56}, {"charges": "+2/+1", "above_valence_band_eV": 1.19, "below_conduction_band_eV": 3.87}, {"charges": "+1/-1", "above_valence_band_eV": 1.94, "below_conduction_band_eV": 3.11}]}, "ground_state": {"method": "r²SCAN", "program": "our DFT code", "energy_above_hull_meV_per_atom": 0, "magnetic_order": "none"}, "notes_on_the_results": {"notes": ["Charges from +3 to −1 were calculated, in a supercell of 112 atoms whose images lie 11.1 Å apart. There, at one mean-value k-point, away from Γ, VASP relaxed 21 defect structures with PBEsol, and then, with r²SCAN, the best at each charge that the defect held. A relaxation stops, often at its first step in the second functional, once it is predicted to gain under 4 meV more in the first or 8 meV in the second, and that gain is counted. One that runs out of steps may have up to 50 meV left. The size correction (after Kumagai and Oba) uses a static permittivity of 11.0 to 12.3 by axis. Of three sites it is on the one that is lowest at a charge of −1, by 0.15 and 0.23 eV in PBEsol. Its other charges were started only there, and on another site its levels may differ. Of the five sites that O has, only three were calculated.", "As the Fermi level rises through the gap, the defect's charge goes from +3 to +2, then +1, then −1. (+3/+2) lies 0.49 eV above the valence-band top and 4.56 eV below the conduction-band bottom. (+2/+1) lies 1.19 eV above the valence-band top and 3.87 eV below the conduction-band bottom. (+1/−1) lies 1.94 eV above the valence-band top and 3.11 eV below the conduction-band bottom. It takes more than one electron at once (negative U), and there the charge 0 lies 0.29 eV higher.", "Counting from the valence-band top, the study from r²SCAN's energies, in the same gap, has (+3/+2) at 0.51 eV; (+2/+1) at 1.02 eV; (+1/−1) at 1.90 eV.", "At a charge of −1, it has 1 Se at 1.72 Å and 2 La at 2.52 to 2.60 Å, where O had 1 Se at 1.73 Å and 2 La at 2.59 to 2.77 Å. At a charge of +1, it has 1 O at 1.30 Å and 1 Se at 1.78 Å, where O had 1 Se at 1.73 Å and 1 La at 2.59 Å (of which 1 La is now 2.90 Å away), and lies 1.0 Å off the site, and one O atom has moved 2.2 Å towards the defect's site. At a charge of +2, with one unpaired electron and 88% of the atoms' spin on one N and one O, it has 1 O at 1.27 Å and 1 La at 2.70 Å, where O had 1 Se at 1.73 Å and 1 La at 2.59 Å (of which 1 Se is now 2.03 Å away), and lies 0.9 Å off the site, and one O atom has moved 2.0 Å towards the defect's site. At a charge of +3, it has 1 O at 1.24 Å, where O had 1 Se at 1.73 Å and 1 La at 2.59 Å (of which 1 La is now 3.29 Å away and 1 Se is now 2.04 Å away), and lies 1.4 Å off the site, and one O atom has moved 2.4 Å towards the defect's site.", "At a charge of +3, HSE06 leaves a force of 1.1 eV/Å, net of any in the perfect cell, on an atom, so that state might gain up to some tenths of an eV by relaxing.", "Much of the conduction-band bottom lies on La, whose 4f levels r²SCAN misplaces, so the defect's levels are less sure than usual.", "In the study in r²SCAN, the last hole at a charge of +3 is bound hardly more deeply, if at all, than one that traps itself in the perfect crystal, which gains 0.65 eV with its self-interaction avoided. So it may belong or pass to the host, and that charge may not be stable. HSE06 often makes so wide a gap too narrow, by a few tenths of an eV or, in the widest, by over 2 eV, so levels may lie further from one edge or both than is given, and one just inside the true gap may be missed.", "The remaining notes are on the crystal's structure and ground state.", "Learned potentials relaxed some other structures of this formula and put them higher, and DFT didn't calculate them, so one may still be lower."], "on_the_method": {"known_error": "Only two deep acceptors' levels were checked, which were 0.06 and 0.13 eV deeper than measured."}}, "run_times": {"this_property": ["Our DFT code, r²SCAN single point (56 atoms, 12 k-points): 23 s on 4 vCPUs (AMD EPYC).", "Our DFT code, HSE06 single point with band energies (56 atoms, 8 k-points, bands at 1 k-point): 6.2 min on 32 vCPUs (AMD EPYC).", "Our DFT code, r²SCAN single point with band energies (56 atoms, 24 k-points, bands at 4 k-points): 18 s on 16 vCPUs (AMD EPYC).", "Our DFT code, r²SCAN DFPT Γ-point phonons, permittivity and Born charges with their ground state (56 atoms, 12 k-points, further k-points of its own for the field's response): 3.9 min on 16 vCPUs (AMD EPYC).", "pydefect, finite-size charge corrections, 33 runs: 2 to 6 s each on 4 vCPUs, summing to 84 s.", "Its runs, timed or not, include those on the perfect crystal, and the semilocal search for the defect's structures."]}}